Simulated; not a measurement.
{"layers_of": "C", "formula": "C", "series": "Only the coverage changes.", "face": "Ni₂Al₃(10-11)", "about": "Part of a network of reactions for the thermal atomic layer deposition of Ni2Al3 on itself. The slab was cut from the crystal at rev-vdW-DF2's lattice (a = 4.023, c = 4.895 Å), and is 8.5 Å thick, with its lowest 56% of atoms held and Al outermost. In rev-vdW-DF2 it had the lowest surface energy of 27 endings of 9 low-index faces that aren't polar, each in its smallest cell, at chemical potentials midway between those of the film's equilibria with its two neighbouring solids. In rev-vdW-DF2's tests of this slab with Cl, CO and an adatom, a finer k-mesh than the energies' moved an energy of adsorption by up to 0.01 eV (0.9%), a wider cell (where the site was the same) by 0.01 eV (0.9%), and more held layers by 0.04 eV (2.9%), where the percentages are of those energies' mean size.", "method": "Plane-wave PAW DFT in our DFT code. rev-vdW-DF2 made the structures and vibrations, from starts that learned potentials proposed, and r²SCAN+rVV10, optB88-vdW and RPBE are single points on those structures. optB88-vdW is close kin to rev-vdW-DF2, so their agreement shows little. RPBE has no dispersion, so it binds large fragments too weakly, to the slab and to each other. A star marks what is adsorbed. Energies are electronic, with no zero-point energy unless they say so. PET-MAD ran with D3 dispersion. The slab is Al60Ni30, with its lowest 50 atoms held, in a cell of 1.21 nm² by 22.5 Å, with a dipole correction. Its k-mesh is 2×2 shifted for structures and 3×3 for energies, which are extrapolated from a Gaussian smearing of 0.2 eV. Each energy had a search for lower electronic states. rev-vdW-DF2's also tested for a magnet, and the other methods have spin only where it found one. Each layer is the lowest that was found with every copy whole and touching the slab, and with no atom of the slab over about 1.8 Å from its site. It has to repeat with the cell, so an order that doesn't fit is missed. Copies may not come within bonding distance, of about 1.25 single bonds, except by metal, Si or B atoms, or as bare P. Nothing here tests a layer against breaking up, or against a compound of the film.", "known_errors": ["Against 9 binding energies of H, O and small molecules on Ru, Rh and Ir, derived from measurements, the mean absolute error was 0.33 eV (29% of the mean size) in rev-vdW-DF2, 0.49 (43%) in r²SCAN+rVV10, 0.33 (29%) in optB88-vdW and 0.29 (25%) in RPBE. In rev-vdW-DF2, all of them were too strong. RPBE's error is mostly that of NH₃ and two alkanes, which it binds too weakly or not at all. In rev-vdW-DF2, 7 differences between them of over 0.2 eV (0.61 on average) were 25% off, and 100% had the right sign. So rev-vdW-DF2 missed our pass mark (0.2 eV and 25%, with differences under 50% off and 85% right in sign). Trends between faces are barely tested. No measured case had a halogen, a precursor or a large ligand, or was on Mo or a compound.", "Against the 7 densest layers seen in vacuum on Ru and Rh, the mean absolute error was 0.10 of a layer (17% of the mean size) in rev-vdW-DF2, 0.14 (23%) in r²SCAN+rVV10, 0.10 (17%) in optB88-vdW and 0.08 (14%) in RPBE. Ours end where one more molecule binds by under 30 kT, partly at assumed temperatures, and Cl's and Br's were 56% and 31% too dense in rev-vdW-DF2, though slow sticking may limit the measured ones. Against 2 measured falls of binding with coverage on Ru, the mean absolute error was 0.18 eV (41% of the mean size) in rev-vdW-DF2, 0.15 (34%) in r²SCAN+rVV10, 0.18 (40%) in optB88-vdW and 0.07 (16%) in RPBE. So rev-vdW-DF2 met our pass mark (20% in the layers, and 0.2 eV and 50% in the falls). No measured case was of a large ligand, or on Mo or a compound.", "For 42 random fragments and faces, a search twice as long from another seed differed by 0.010 eV a copy on average over 216 counts (4% of their mean change with coverage), and 0.24 at worst, where no atom of the slab had moved by over 0.8 Å. Where one had, it was 0.037 eV a copy on average over 69 counts (11% of their mean change with coverage), and 0.23 at worst.", "In 54 random cases with no spin in the narrower cells, VASP's r²SCAN+rVV10 gave the changes in a copy's mean energy with coverage within 0.011 eV of this program's on average (2.4% of their mean size), and 0.05 eV at worst."], "search": "At each count the learned potential PET-MAD began 64 to 80 relaxations, of ordered and random arrangements and of changes to the lowest. Another learned potential also ranked the lowest, with short anneals. DFT relaxed up to 4 of each count, and a lower one may exist.", "reaction": "CH4(g) → C* + 2 H2(g)", "how_to_read": "A further copy's energy is the mean for those added since the row before. Structures have z from the clean slab's highest atom. Only the last listed copy vibrates, with everything else still, and it needn't be a typical one.", "clean_face_in_rev-vdW-DF2": {"sides_Å": [[11.72, 0.0], [-5.55, 10.32]], "repeats_of_its_smallest_cell": 5, "work_function_eV": 3.87, "highest_atoms_Å": "Ni -1.27 9.65 -1.27; Ni 0.83 1.39 -1.27; Ni 2.19 7.58 -1.27; Ni 5.64 5.52 -1.28; Ni 9.09 3.45 -1.27; Ni 6.43 2.92 -1.21; Ni 2.98 4.98 -1.21; Ni 9.88 0.86 -1.21; Ni -3.93 9.11 -1.21; Ni -0.48 7.05 -1.21; Al 5.34 1.11 0.00; Al 1.90 3.17 0.00; Al 3.25 9.36 0.00; Al 6.70 7.30 0.00; Al -1.56 5.23 0.00; Al 7.98 1.59 -0.06; Al 4.53 3.67 -0.06; Al 5.88 9.85 -0.06; Al -2.38 7.78 -0.06; Al 1.07 5.72 -0.06; Al 0.63 8.89 -0.01; Al 2.72 0.63 0.00; Al 4.08 6.82 0.00; Al 7.53 4.76 -0.01; Al -0.73 2.70 -0.01"}, "layers": [{"copies": 1, "per_nm²": 0.8, "each_further_copy_eV": {"rev-vdW-DF2": 1.08, "r²SCAN+rVV10": 1.06, "optB88-vdW": 0.99, "RPBE": 1.38, "range": "0.39 eV, 35% of their mean size (0.09 eV without RPBE)", "signs": "agree"}, "in_rev-vdW-DF2": {"copies_by_their_bonds": {"C to 4 Al": 1}, "bonds_to_the_slab_Å": {"C–Al": "1.96 to 2.00"}, "mean_bader_charge_e": -2.85, "work_function_eV": 4.01, "largest_move_of_a_slab_atom_Å": 0.14, "the_last_copy's_wavenumbers_cm-1": "409 593 650", "structure_Å": "C 7.08 0.09 0.70"}}, {"copies": 5, "per_nm²": 4.1, "each_further_copy_eV": {"rev-vdW-DF2": 1.61, "r²SCAN+rVV10": 1.67, "optB88-vdW": 1.53, "RPBE": 1.91, "range": "0.38 eV, 23% of their mean size (0.14 eV without RPBE)", "signs": "agree"}, "mean_of_all_copies_eV": {"rev-vdW-DF2": 1.51, "r²SCAN+rVV10": 1.55, "optB88-vdW": 1.42, "RPBE": 1.81}, "in_rev-vdW-DF2": {"copies_by_their_bonds": {"C to 4 Al": 5}, "bonds_to_the_slab_Å": {"C–Al": "1.94 to 2.08"}, "to_the_nearest_other_copy_Å": "4.02", "mean_bader_charge_e": -2.79, "work_function_eV": 4.93, "largest_move_of_a_slab_atom_Å": 0.17, "the_last_copy's_wavenumbers_cm-1": "398 460 679", "structure_Å": "C 7.09 0.09 0.70; C 4.99 8.35 0.70; C 3.63 2.16 0.70; C -3.27 6.28 0.70; C 0.18 4.22 0.70"}}, {"copies": 6, "per_nm²": 5.0, "each_further_copy_eV": {"rev-vdW-DF2": 2.64, "r²SCAN+rVV10": 2.96, "optB88-vdW": 2.52, "RPBE": 2.94, "range": "0.44 eV, 16% of their mean size (0.44 eV without RPBE)", "signs": "agree"}, "mean_of_all_copies_eV": {"rev-vdW-DF2": 1.7, "r²SCAN+rVV10": 1.79, "optB88-vdW": 1.6, "RPBE": 2.0}, "in_rev-vdW-DF2": {"copies_by_their_bonds": {"C to 4 Al": 5, "C to 4 Al and 1 Ni": 1}, "bonds_to_the_slab_Å": {"C–Al": "1.94 to 2.09", "C–Ni": "1.96"}, "to_the_nearest_other_copy_Å": "3.04 to 4.00", "mean_bader_charge_e": -2.73, "work_function_eV": 4.91, "largest_move_of_a_slab_atom_Å": 0.68, "the_last_copy_is_bonded": "C to 4 Al", "the_last_copy's_wavenumbers_cm-1": "395 463 681", "structure_Å": "C -3.29 6.29 0.71; C 0.16 4.26 0.78; C 4.98 8.34 0.73; C 0.78 1.30 0.45; C 3.67 2.16 0.78; C 7.09 0.09 0.71"}}, {"copies": 7, "per_nm²": 5.8, "mean_of_all_copies_eV": {"rev-vdW-DF2": 1.82, "r²SCAN+rVV10": 1.96, "optB88-vdW": 1.72, "RPBE": 2.15}, "in_rev-vdW-DF2": {"copies_by_their_bonds": {"C to 4 Al and 1 Ni": 4, "C to 4 Al": 3}, "bonds_to_the_slab_Å": {"C–Al": "1.92 to 2.12", "C–Ni": "1.98 to 2.09"}, "to_the_nearest_other_copy_Å": "2.98 to 3.06", "mean_bader_charge_e": -2.66, "work_function_eV": 4.51, "largest_move_of_a_slab_atom_Å": 1.17, "the_last_copy_is_bonded": "C to 4 Al and 1 Ni", "the_last_copy's_wavenumbers_cm-1": "371 491 736", "structure_Å": "C 7.27 0.09 0.66; C -0.10 4.38 0.89; C -1.28 9.90 0.58; C 5.72 5.89 0.43; C -3.09 6.46 0.73; C 1.03 1.55 0.60; C 2.92 4.74 0.66"}}, {"copies": 10, "per_nm²": 8.3, "mean_of_all_copies_eV": {"rev-vdW-DF2": 1.96, "r²SCAN+rVV10": 2.12, "optB88-vdW": 1.85, "RPBE": 2.31}, "in_rev-vdW-DF2": {"copies_by_their_bonds": {"C to 4 Al": 4, "C to 4 Al and 1 Ni": 2, "C to 3 Al and 2 Ni": 2, "C to 3 Al and 1 Ni": 2}, "bonds_to_the_slab_Å": {"C–Al": "1.92 to 2.25", "C–Ni": "1.98 to 2.27"}, "to_the_nearest_other_copy_Å": "3.07 to 3.41", "copies_under_a_slab_atom": 1, "work_function_eV": 4.47, "largest_move_of_a_slab_atom_Å": 1.26, "the_last_copy_is_bonded": "C to 3 Al and 1 Ni", "the_last_copy's_wavenumbers_cm-1": "394 558 617", "structure_Å": "C 6.86 0.05 0.65; C 6.22 7.74 -0.46; C 0.47 4.16 0.64; C -1.62 9.47 0.53; C 6.39 4.40 0.26; C 3.68 2.25 0.74; C -2.73 5.92 0.90; C 0.70 0.83 0.60; C 9.39 2.56 0.32; C 3.38 5.58 0.54"}}, {"copies": 12, "per_nm²": 9.9, "mean_of_all_copies_eV": {"rev-vdW-DF2": 1.93, "r²SCAN+rVV10": 2.09, "optB88-vdW": 1.82, "RPBE": 2.3}, "in_rev-vdW-DF2": {"copies_by_their_bonds": {"C to 4 Al": 4, "C to 3 Al and 2 Ni": 4, "C to 4 Al and 1 Ni": 2, "C to 3 Al and 1 Ni": 2}, "bonds_to_the_slab_Å": {"C–Al": "1.92 to 2.21", "C–Ni": "1.97 to 2.24"}, "to_the_nearest_other_copy_Å": "3.07 to 3.34", "copies_under_a_slab_atom": 2, "mean_bader_charge_e": -2.52, "work_function_eV": 4.32, "largest_move_of_a_slab_atom_Å": 1.35, "the_last_copy_is_bonded": "C to 3 Al and 1 Ni", "the_last_copy's_wavenumbers_cm-1": "399 616 628", "structure_Å": "C 3.47 2.33 0.75; C 9.30 2.43 0.32; C 6.42 0.28 0.87; C 3.70 9.21 -0.43; C 0.41 4.15 0.75; C 0.82 7.57 0.30; C 0.48 0.80 0.58; C -2.27 9.34 0.32; C 6.28 4.31 0.30; C 6.36 7.62 -0.43; C -2.80 5.78 0.87; C 3.42 5.72 0.51"}}, {"copies": 13, "per_nm²": 10.8, "mean_of_all_copies_eV": {"rev-vdW-DF2": 2.09, "r²SCAN+rVV10": 2.26, "optB88-vdW": 1.99, "RPBE": 2.47}, "in_rev-vdW-DF2": {"copies_by_their_bonds": {"C to 4 Al": 4, "C to 3 Al and 2 Ni": 4, "C to 4 Al and 1 Ni": 3, "C to 3 Al and 1 Ni": 1, "C to 5 Al and 1 Ni": 1}, "bonds_to_the_slab_Å": {"C–Al": "1.90 to 2.22", "C–Ni": "1.88 to 2.29"}, "to_the_nearest_other_copy_Å": "2.90 to 3.34", "copies_under_a_slab_atom": 3, "mean_bader_charge_e": -2.51, "work_function_eV": 4.46, "largest_move_of_a_slab_atom_Å": 1.53, "the_last_copy_is_bonded": "C to 5 Al and 1 Ni", "the_last_copy's_wavenumbers_cm-1": "365 511 553", "structure_Å": "C 4.59 9.10 1.17; C -4.52 10.28 0.30; C 0.64 4.65 1.15; C 1.99 7.80 0.45; C -4.70 7.01 -0.45; C 6.87 0.39 0.86; C 4.02 5.54 0.30; C 0.72 2.91 -1.16; C 3.65 2.24 0.67; C 9.76 2.09 0.35; C 6.72 3.60 0.63; C -1.15 8.01 0.52; C 9.72 5.28 -0.45"}}, {"copies": 15, "per_nm²": 12.4, "mean_of_all_copies_eV": {"rev-vdW-DF2": 2.19, "r²SCAN+rVV10": 2.39, "optB88-vdW": 2.1, "RPBE": 2.54}, "in_rev-vdW-DF2": {"copies_by_their_bonds": {"C to 4 Al": 5, "C to 4 Al and 2 Ni": 5, "C to 3 Al and 2 Ni": 3, "C to 3 Al and 1 Ni": 1, "C to 4 Al and 1 Ni": 1}, "bonds_to_the_slab_Å": {"C–Al": "1.94 to 2.51", "C–Ni": "1.89 to 2.21"}, "to_the_nearest_other_copy_Å": "2.92 to 3.35", "copies_under_a_slab_atom": 5, "mean_bader_charge_e": -2.37, "work_function_eV": 4.9, "largest_move_of_a_slab_atom_Å": 1.69, "the_last_copy_is_bonded": "C to 4 Al and 1 Ni", "the_last_copy's_wavenumbers_cm-1": "423 642 744", "structure_Å": "C 5.23 9.00 1.36; C 7.50 0.71 1.43; C 10.59 2.04 0.35; C 4.18 5.63 0.17; C -0.46 8.33 0.27; C 6.69 7.17 -0.74; C 5.23 0.99 -0.66; C -3.61 10.40 0.23; C 7.43 3.80 0.21; C 0.74 5.30 1.26; C -3.05 7.07 1.42; C 4.18 2.86 1.40; C -1.57 5.21 -0.66; C 1.86 3.26 -0.66; C 2.56 8.40 0.13"}}], "denser_layers": "With 16 copies PET-MAD's relaxations left no such layer: two copies came within bonding distance (32 starts). DFT didn't try that count. So the last row is where the search ended, and a real layer may saturate before or after it.", "unevenness": "In rev-vdW-DF2 these counts lie above patches of a thinner and a denser layer: 6 (0.42 eV a cell), 7 (0.78 eV a cell), 10 (0.90 eV a cell), 13 (0.80 eV a cell). Either the copies gather into islands, or the denser layer rebuilds the face, or the cell or the search missed a lower arrangement.", "lower_structures": ["In rev-vdW-DF2, with 13 in the cell, a start in which two copies came within bonding distance ended 0.72 eV a cell lower, so that layer is at best metastable."], "whether_the_methods_agree_on_further_copies": {"margin_eV": 0.05, "on_each_member's_sign": {"agree": 3, "disagree": 0}, "on_each_pair's_order": {"agree": 3, "disagree": 0}}, "doubts": ["Some of these results are doubtful; see the notes after them."], "notes_on_the_results": {"doubts": ["With 7, 10, 12, 13, 15 in the cell, atoms of the slab move by up to 1.7 Å, which the listed structures don't show. So those energies include a lifting of atoms or a rebuilding of the face, which wasn't searched for itself. They can lie several eV a cell above the lowest, so no further copy's energy is listed between such a row and the next."]}, "run_times": ["a search for a fragment's layers with the learned potential PET-MAD (110 atoms): 3,161 s on 16 vCPUs (AMD EPYC).", "anneals by molecular dynamics, and relaxations with a learned potential, and not DFT, 8 runs (91 to 105 atoms): 94 to 135 s each on one shared H100.", "relaxations with a learned potential, and not DFT, 8 runs (91 to 105 atoms): 1 to 3 s each on one shared H100.", "rev-vdW-DF2 relaxation of a slab in our DFT code, 30 runs (90 to 105 atoms): 31 to 364 s each on 16 vCPUs (AMD EPYC, Intel Xeon).", "rev-vdW-DF2 single point on a slab in our DFT code, with a search for lower electronic states, 10 runs (90 to 105 atoms): 27 to 1,850 s each on 16 vCPUs (AMD EPYC, Intel Xeon).", "r²SCAN+rVV10 single point on a slab in our DFT code, with a search for lower electronic states, 9 runs (90 to 105 atoms): 98 to 512 s each on 16 vCPUs (AMD EPYC, Intel Xeon).", "optB88-vdW single point on a slab in our DFT code, with a search for lower electronic states, 9 runs (90 to 105 atoms): 38 to 122 s each on 16 vCPUs (AMD EPYC, Intel Xeon).", "RPBE single point on a slab in our DFT code, with a search for lower electronic states, 9 runs (90 to 105 atoms): 23 to 71 s each on 16 vCPUs (AMD EPYC, Intel Xeon).", "rev-vdW-DF2 force constants of an adsorbate by finite differences in our DFT code, 8 runs (91 to 105 atoms): 76 to 208 s each on 16 vCPUs (AMD EPYC, Intel Xeon)."]}